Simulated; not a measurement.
{"material": "amorphous SiO₂/largely crystalline HfO₂ with an oxide layer of 50% La and 50% Th", "family": "dipole layers between amorphous silica and largely crystalline hafnia", "design": {"dopant": "Th", "codopant": "La", "share": 50}, "added_cations_1e14_per_cm2": {"La": 3.63, "Th": 3.63}, "method": "Learned potentials made this structure. NEP89 quenched the two films, and PET-MAD relaxed them, and then, with every mass set to 25 u, melted the middle of the stack at 5000 K, held it at 3200 K for 4.5 ps, cooled it to 1400 K in 9 ps and then to 100 K, and relaxed it. r²SCAN at 500 eV (PAW, Γ point, dipole correction) then relaxed it for up to 12 steps, towards 0.12 eV/Å. Atoms tagged 0 stayed where the potentials put them, and those tagged 2 moved as one body. The undoped stacks' and crystalline oxides' values were calculated beforehand in the DFT code, with the same PAW files. A threshold shift is the vacuum step of a blank, which is the same stack with a layer of HfO₂, less this stack's.", "check_against_measurements": "This method missed its check: for six elements, differences between mean shifts were 0.32 V off, where 0.25 was allowed and predicting no change gives 0.44. That supports a large change's direction, and not its size. The other quantities are unchecked. No measured shift was compared for Th.", "limits": "There is no silicon channel, gate metal or fixed charge, and the layer was put at the interface by hand. The potentials have no explicit long-range electrostatics. PET-MAD's energies favour large dipoles more than r²SCAN's do, so it probably exaggerates differences between layers. The slab's free faces can set its gap. The melt's height is fixed by an assumed volume for each oxide, which the added thickness mostly repeats.", "note": "This is one small glass. Its step scatters from glass to glass by 0.6 to 1.2 V, depending on the layer, so only the mean of many is a prediction. A state's shares are as the DFT code divides it among the atoms, and another division would give other shares.", "zero_of_the_shifts": "The blank only adds HfO₂ to HfO₂, which should shift nothing, yet its vacuum step lies 0.26 ± 0.05 V from that of the stack with no layer, for an unknown cause. So the zero of these shifts is unsure by about that much, and those from the blank were mostly more negative than the measured ones.", "threshold_shift_of_all_cells_V": {"mean": -0.472, "standard_error": 0.069, "cells": 128, "mean_from_the_stack_with_no_layer": -0.207}, "r2SCAN": {"vacuum_step_hafnia_less_silica_eV": -1.085, "slab_gap_eV": 4.345, "highest_filled_state_shares": {"O": 0.95, "Si": 0.0, "Hf": 0.05, "La": 0.0, "Th": 0.0}, "lowest_empty_state_shares": {"O": 0.48, "Si": 0.04, "Hf": 0.01, "La": 0.06, "Th": 0.41}, "threshold_shift_V": -0.144, "largest_force_left_eV_per_angstrom": 0.733, "dopants": {"La": {"effective_coordination_number": 5.84, "oxygen_bond_angstrom": 2.463, "share_of_its_oxygens_on_Si": 0.6, "share_of_its_oxygens_on_Hf": 0.35}, "Th": {"effective_coordination_number": 4.62, "oxygen_bond_angstrom": 2.278, "share_of_its_oxygens_on_Si": 0.62, "share_of_its_oxygens_on_Hf": 0.19}}, "Si_O_Si_bridges": 38, "oxygens_on_one_Si": 20, "O_O_bonds": 0}, "structure_from_the_learned_potentials": {"cell_angstrom": [10.5, 10.5, 30.0], "elements": "O Si O O Si Si O O O O O Si O Si O Si O O Si O O O O Si Si O Si O Si O Si O O O Si Si O O Si O O O Si O Si O Si Si Si O O O Si Si O O O Si O O O O O O O Si O O O O O O O O O Hf Hf O O O O O O O O Hf O O O O O O O Hf O O O O O O Hf Hf O O O O Hf O Hf Hf O O O Hf Hf O O O O Hf O O O Hf O Hf O O O Hf Hf Hf O Hf O Hf O Hf Hf Hf Hf O O Hf O O La O Th La O O Th Th O O O O O O O O La Th La O", "tags": "1000001100100110001011011011110010101011100100010011000011100010000010102122111222221221122212122111122111111221111212211121222222222211112211111111111111111111111111", "positions_angstrom": [[8.208, 9.418, 9.857], [5.124, 1.172, 6.495], [5.323, 3.706, 8.833], [8.865, 1.651, 6.198], [7.66, 2.62, 6.717], [10.136, 1.412, 7.168], [1.096, 3.017, 14.886], [3.746, 0.341, 10.819], [8.237, 4.099, 6.464], [4.528, 6.225, 8.839], [9.787, 9.724, 11.76], [8.641, 9.618, 8.325], [7.549, 8.554, 5.473], [5.231, 0.652, 11.505], [3.112, 3.242, 12.451], [0.167, 6.698, 8.859], [8.772, 8.165, 7.623], [3.753, 8.69, 9.3], [2.86, 9.969, 9.722], [9.89, 0.076, 8.046], [9.629, 4.272, 10.49], [4.991, 1.203, 13.008], [0.75, 8.021, 8.063], [0.395, 8.597, 11.364], [9.512, 0.8, 12.077], [2.434, 0.303, 8.359], [7.155, 8.68, 10.847], [6.17, 9.79, 11.586], [2.206, 3.927, 11.222], [3.357, 4.436, 10.236], [5.025, 7.752, 8.884], [9.002, 6.321, 5.655], [5.132, 6.247, 15.232], [10.246, 2.674, 8.197], [0.902, 4.542, 15.386], [6.013, 2.256, 9.03], [0.818, 4.881, 16.996], [3.163, 4.462, 7.436], [10.213, 2.902, 9.909], [1.515, 5.121, 12.012], [7.695, 6.61, 14.941], [3.552, 1.296, 6.115], [1.809, 5.321, 7.134], [1.296, 2.822, 10.448], [9.44, 5.14, 6.683], [1.423, 5.681, 8.686], [2.34, 0.419, 6.749], [3.455, 2.53, 17.011], [8.935, 7.883, 6.014], [7.305, 10.165, 7.6], [1.591, 9.411, 10.588], [9.468, 1.637, 10.677], [4.047, 4.688, 8.828], [1.264, 8.144, 6.514], [5.156, 1.198, 8.133], [0.493, 4.634, 6.413], [6.189, 7.762, 9.961], [6.601, 5.513, 15.444], [8.16, 0.867, 13.025], [9.471, 5.82, 8.161], [0.996, 1.225, 6.343], [10.416, 8.448, 5.61], [0.577, 7.713, 12.664], [2.024, 6.709, 6.267], [6.22, 2.295, 6.005], [6.49, 9.203, 6.552], [7.465, 2.416, 8.321], [5.609, 8.139, 7.408], [10.324, 7.357, 10.305], [2.268, 9.375, 6.226], [10.088, 5.259, 14.762], [5.518, 10.246, 5.818], [4.441, 4.988, 24.477], [2.992, 4.889, 20.481], [6.926, 10.237, 22.709], [8.401, 3.237, 24.096], [9.385, 6.757, 20.405], [5.55, 8.496, 20.907], [3.672, 3.128, 15.483], [1.676, 3.234, 22.71], [4.444, 8.486, 24.473], [6.923, 3.238, 22.713], [9.648, 3.246, 22.509], [4.444, 1.487, 24.474], [2.185, 5.48, 14.929], [5.811, 4.988, 23.003], [4.401, 10.239, 22.516], [2.659, 10.094, 18.847], [2.21, 10.366, 15.104], [1.676, 6.734, 22.712], [2.001, 1.482, 24.524], [9.696, 1.489, 24.462], [8.556, 1.227, 15.892], [0.562, 4.984, 22.995], [8.122, 3.164, 18.81], [7.255, 8.488, 24.524], [2.001, 4.982, 24.525], [0.302, 1.408, 20.877], [7.81, 7.768, 11.991], [3.092, 1.561, 20.429], [1.534, 1.442, 19.159], [0.566, 8.483, 22.993], [4.397, 6.739, 22.518], [5.538, 5.001, 20.844], [5.305, 9.851, 18.747], [4.77, 1.554, 17.109], [6.899, 1.587, 19.224], [2.752, 6.725, 18.765], [6.8, 8.47, 19.319], [0.566, 1.483, 22.992], [7.256, 1.486, 24.523], [8.275, 1.526, 20.698], [0.292, 5.017, 20.804], [9.364, 10.284, 20.391], [4.248, 3.299, 20.37], [2.001, 8.485, 24.524], [0.934, 8.608, 17.163], [6.925, 6.737, 22.714], [1.678, 10.234, 22.707], [1.517, 4.998, 18.969], [5.987, 10.164, 15.26], [7.844, 10.252, 18.889], [9.694, 4.989, 24.469], [9.46, 3.276, 20.384], [9.696, 8.486, 24.464], [8.402, 6.735, 24.097], [4.396, 3.242, 22.518], [9.649, 6.738, 22.508], [7.254, 4.987, 24.527], [3.146, 3.233, 24.102], [8.402, 10.235, 24.094], [5.813, 1.486, 23.002], [9.652, 10.238, 22.508], [3.148, 10.233, 24.1], [0.28, 8.568, 20.701], [6.837, 5.01, 18.976], [3.043, 8.408, 20.648], [4.138, 6.667, 20.379], [3.148, 6.733, 24.102], [5.814, 8.487, 23.002], [4.112, 10.141, 20.383], [5.585, 1.409, 20.775], [8.121, 6.967, 18.673], [1.556, 8.34, 19.08], [0.208, 6.65, 18.875], [3.124, 3.482, 18.328], [9.625, 6.78, 16.591], [0.303, 1.221, 12.969], [0.034, 0.01, 16.26], [9.865, 5.756, 12.334], [0.019, 0.128, 18.674], [5.584, 6.756, 18.944], [6.816, 1.688, 14.754], [2.315, 1.497, 13.684], [6.352, 4.132, 14.536], [9.302, 8.879, 15.517], [2.124, 1.53, 17.126], [8.267, 5.046, 20.465], [8.259, 8.504, 20.732], [6.011, 1.734, 10.554], [0.482, 3.178, 19.033], [5.666, 3.303, 18.96], [7.57, 8.793, 14.043], [3.933, 4.85, 14.027], [4.05, 9.916, 16.653], [7.015, 5.087, 16.952]]}, "structure_after_r2SCAN": {"cell_angstrom": [10.5, 10.5, 30.0], "elements": "O Si O O Si Si O O O O O Si O Si O Si O O Si O O O O Si Si O Si O Si O Si O O O Si Si O O Si O O O Si O Si O Si Si Si O O O Si Si O O O Si O O O O O O O Si O O O O O O O O O Hf Hf O O O O O O O O Hf O O O O O O O Hf O O O O O O Hf Hf O O O O Hf O Hf Hf O O O Hf Hf O O O O Hf O O O Hf O Hf O O O Hf Hf Hf O Hf O Hf O Hf Hf Hf Hf O O Hf O O La O Th La O O Th Th O O O O O O O O La Th La O", "tags": "1000001100100110001011011011110010101011100100010011000011100010000010102122111222221221122212122111122111111221111212211121222222222211112211111111111111111111111111", "positions_angstrom": [[8.243, 9.404, 9.856], [5.124, 1.172, 6.495], [5.323, 3.706, 8.833], [8.865, 1.651, 6.198], [7.66, 2.62, 6.717], [10.136, 1.412, 7.168], [1.807, 2.673, 14.721], [3.787, 0.331, 10.794], [8.237, 4.099, 6.464], [4.528, 6.225, 8.839], [9.801, 9.656, 11.793], [8.641, 9.618, 8.325], [7.549, 8.554, 5.473], [5.316, 0.622, 11.472], [3.198, 3.279, 12.276], [0.167, 6.698, 8.859], [8.772, 8.165, 7.623], [3.753, 8.69, 9.3], [2.856, 9.952, 9.714], [9.89, 0.076, 8.046], [9.516, 4.157, 10.481], [5.01, 1.216, 12.932], [0.75, 8.021, 8.063], [0.415, 8.515, 11.409], [9.629, 0.761, 12.075], [2.434, 0.303, 8.359], [7.183, 8.646, 10.821], [6.227, 9.782, 11.539], [2.18, 3.975, 11.176], [3.312, 4.499, 10.191], [5.025, 7.752, 8.884], [9.002, 6.321, 5.655], [5.888, 6.126, 14.7], [10.246, 2.674, 8.197], [1.68, 4.261, 15.012], [6.013, 2.256, 9.03], [1.816, 4.758, 16.556], [3.163, 4.462, 7.436], [10.214, 2.86, 9.898], [1.386, 5.142, 11.832], [8.512, 6.466, 14.525], [3.552, 1.296, 6.115], [1.809, 5.321, 7.134], [1.303, 2.797, 10.449], [9.44, 5.14, 6.683], [1.423, 5.681, 8.686], [2.34, 0.419, 6.749], [4.36, 2.359, 16.61], [8.935, 7.883, 6.014], [7.305, 10.165, 7.6], [1.627, 9.414, 10.674], [9.576, 1.523, 10.645], [4.047, 4.688, 8.828], [1.264, 8.144, 6.514], [5.156, 1.198, 8.133], [0.493, 4.634, 6.413], [6.191, 7.751, 9.948], [7.353, 5.4, 14.966], [8.301, 0.856, 13.018], [9.471, 5.82, 8.161], [0.996, 1.225, 6.343], [10.416, 8.448, 5.61], [0.52, 7.676, 12.749], [2.024, 6.709, 6.267], [6.22, 2.295, 6.005], [6.49, 9.203, 6.552], [7.465, 2.416, 8.321], [5.609, 8.139, 7.408], [10.361, 7.339, 10.318], [2.268, 9.375, 6.226], [10.782, 4.908, 14.527], [5.518, 10.246, 5.818], [5.462, 4.836, 23.93], [4.03, 4.73, 19.968], [7.946, 10.085, 22.163], [9.421, 3.086, 23.55], [10.349, 6.619, 19.872], [6.569, 8.366, 20.364], [4.735, 3.121, 15.2], [2.697, 3.082, 22.164], [5.464, 8.334, 23.927], [7.944, 3.086, 22.167], [10.669, 3.094, 21.962], [5.465, 1.335, 23.928], [2.912, 5.145, 14.393], [6.832, 4.836, 22.457], [5.422, 10.087, 21.97], [3.564, 9.994, 18.429], [2.552, 10.28, 14.603], [2.697, 6.582, 22.166], [3.022, 1.33, 23.978], [10.716, 1.337, 23.916], [8.697, 1.294, 16.25], [1.583, 4.833, 22.449], [9.188, 3.187, 18.234], [8.276, 8.336, 23.978], [3.021, 4.83, 23.979], [1.292, 1.264, 20.379], [7.843, 7.674, 11.899], [4.087, 1.421, 19.998], [2.528, 1.338, 18.758], [1.586, 8.331, 22.447], [5.418, 6.588, 21.972], [6.568, 4.822, 20.299], [6.131, 9.469, 18.096], [5.646, 1.349, 16.693], [8.015, 1.515, 18.412], [3.736, 6.58, 18.245], [7.734, 8.291, 18.721], [1.587, 1.332, 22.446], [8.277, 1.334, 23.977], [9.284, 1.432, 20.013], [1.308, 4.894, 20.277], [10.272, 10.135, 19.886], [5.314, 3.1, 19.83], [3.022, 8.333, 23.978], [1.926, 8.598, 16.711], [7.946, 6.585, 22.168], [2.699, 10.083, 22.161], [2.514, 4.864, 18.507], [6.451, 10.011, 14.879], [8.776, 10.035, 18.397], [10.715, 4.838, 23.923], [10.441, 3.173, 19.855], [10.717, 8.334, 23.918], [9.422, 6.584, 23.551], [5.417, 3.091, 21.972], [10.669, 6.586, 21.962], [8.275, 4.835, 23.98], [4.167, 3.081, 23.556], [9.423, 10.084, 23.548], [6.834, 1.335, 22.456], [10.672, 10.086, 21.962], [4.169, 10.081, 23.554], [1.258, 8.44, 20.192], [7.827, 4.875, 18.456], [4.051, 8.252, 20.129], [5.131, 6.509, 19.848], [4.169, 6.581, 23.556], [6.835, 8.336, 22.456], [5.165, 10.009, 19.815], [6.607, 1.194, 20.087], [9.096, 6.761, 18.077], [2.543, 8.182, 18.63], [1.194, 6.54, 18.353], [4.06, 3.238, 17.954], [10.691, 6.785, 16.091], [0.387, 1.145, 13.004], [0.645, 0.133, 15.959], [9.778, 5.595, 12.387], [0.914, 0.094, 18.198], [6.552, 6.567, 18.416], [7.095, 1.695, 14.811], [2.6, 1.259, 13.076], [7.17, 4.091, 13.927], [9.864, 8.994, 15.488], [3.077, 1.337, 16.655], [9.256, 4.934, 20.0], [9.229, 8.311, 20.174], [6.047, 1.746, 10.546], [1.468, 3.042, 18.528], [6.686, 3.146, 18.373], [8.15, 8.759, 13.92], [4.719, 4.65, 13.528], [4.489, 9.688, 16.165], [7.678, 4.817, 16.413]]}, "run_times": ["melt and quench of 2 cells with the learned potential PET-MAD, 64 runs (166 atoms): 2,621 to 6,286 s each on 4 vCPUs (AMD EPYC, Intel Xeon).", "r²SCAN relaxation, 128 runs (166 atoms): 142 to 2,035 s each on 16 vCPUs (AMD EPYC, Intel Xeon).", "HSE06 single point, 4 runs (166 atoms): 445 to 639 s each on 16 vCPUs (AMD EPYC)."]}